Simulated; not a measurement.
{"formula": "CaRuF6", "space_group": "R-3", "property": "refractive index and optical absorption", "method": {"name": "r²SCAN by independent particles, moved to HSE06's gap, without excitons, local fields, phonons or spin–orbit coupling", "program": "dft", "known_error": "We have no test on magnets, and in our tests on 54 other crystals with direct gaps over 1.2 eV, it missed the refractive index measured below the gap by 3% on average."}, "notes": ["The onsets share the error of HSE06's gap. In our one test on a magnet of a 4d or 5d metal HSE06's gap was about 2 eV wider than the measured one, and in 44 magnetic insulators of 3d metals it missed by 0.7 eV on average.", "Coordinates of k are in the reciprocal axes of the conventional cell.", "The remaining notes are on the crystal's structure and ground state.", "r²SCAN can choose the wrong magnetic order, or give one to a crystal that really has none."], "caution": "Some of these results are doubtful; see the notes after them.", "structure": {"cell": {"a": 5.289, "c": 14.831}, "sites": [["Ca", "3a", 0, 0, 0], ["Ru", "3b", 0, 0, 0.5], ["F", "18f", -0.0479, 0.3186, 0.9101]], "relaxed_in": "r²SCAN", "starting_structure": "a calculated one from the Open Quantum Materials Database"}, "values": {"refractive_index_at_long_wavelengths": 1.56, "electronic_permittivity": 2.45, "refractive_index_at_589_nm": 1.6, "refractive_index_at_589_nm_by_polarisation": {"across c": 1.59, "along c": 1.61}, "birefringence_at_long_wavelengths": 0.023, "birefringence_at_589_nm": 0.035, "abbe_number": null, "onset_of_direct_absorption_at_1_per_μm_eV": 2.53, "onset_above_band_gap_eV": 0.07, "onset_of_direct_absorption_at_10_per_μm_eV": 6.23, "direct_absorption_at_589_nm_per_μm": 0, "efficiency_of_an_ideal_solar_cell_0.5_μm_thick_by_direct_absorption_percent": 4.0}, "ground_state": {"method": "r²SCAN", "program": "dft", "energy_above_hull_meV_per_atom": 0, "magnetic_order": "ferromagnetic", "kind_of_order_is_decided_in_this_method": false}, "notes_on_the_results": {"notes": ["Every transition is moved up by 1.83 eV, which makes the least direct gap 2.53 eV, as in HSE06. The band gap in HSE06 is 2.46 eV, and without phonons nothing is absorbed between the two.", "The transition across r²SCAN's least direct gap, at the zone-boundary point k = (0.5, 0, 0.5), is forbidden or nearly so: its Kane energy 2|p|²/m is under 0.01 eV. No transition at that point up to 3.0 eV higher has a mean Kane energy of 1 eV.", "The polarisations' onsets lie close together: their spread, from where one reaches 1 per μm to where all do, is 0.02 eV.", "Up to 10 eV, the mean ε₂, smoothed by 0.1 eV, has peaks of 2.7 at 6.6 eV, 2.5 at 9.0 eV and 4.6 at 9.8 eV.", "The mean index rises by 0.1673 from 656 to 486 nm, for an Abbe number of 3.6, which doesn't count, since the crystal absorbs at or near those wavelengths.", "Sunlight (AM1.5G) offers 6.7 mA/cm² above the band gap of 2.46 eV, of which a film 500 nm thick on a mirror, with no reflection at its front, absorbs 2.1 by direct transitions. With only the radiative loss of a perfect absorber with that gap, a film's efficiency would be 4.0%. That is as uncertain as the absorption near the edge.", "The shift exceeds the gap that it corrects, so the strength of the absorption near the edge is uncertain. Where that absorption is strong, the index is uncertain too, even at long wavelengths. In a magnet one shift for all transitions is crude, and those within an ion's own shell, which colour many such crystals, are missing. Its magnetic order, with its orbitals, has less symmetry than the given structure, and so adds to any difference between polarisations. Domains, or warmth, would average that part out.", "The order of its spins splits polarisations that the given structure makes alike, so the spread of the onsets is unsure, and the birefringence may owe something to that order.", "The remaining notes are on the crystal's structure and ground state.", "The magnetic order is undecided, since the lowest states are too close to rank with confidence.", "A distortion to a lower symmetry strains the crystal by up to 0.8% and shifts atoms by up to 0.03 Å, which is averaged out in the structure that is given.", "Without a U, the gap in r²SCAN of a compound with moments on an open d shell can be several times too narrow.", "The ground state leaves out spin–orbit coupling, which is strong on Ru, and can change or remove the moments, and with them the order and any gap."]}, "run_times": {"this_property": ["HSE06 single point with band energies (8 atoms, 60 k-points, bands at 10 k-points, spin-polarised): 39 s on 16 vCPUs (AMD EPYC).", "r²SCAN single point with independent-particle optics (8 atoms, 7×7×7 k-mesh, 71 bands, k·p interpolation between the k-points, spin-polarised): 33 s on 16 vCPUs (AMD EPYC).", "r²SCAN single point with independent-particle optics (8 atoms, 7×7×7 k-mesh, 1 k-point for the optics, 22 empty bands, spin-polarised): 40 s on 16 vCPUs (AMD EPYC).", "Together these used 30 vCPU-minutes."]}}